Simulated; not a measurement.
{"material": "Pm-3m ScPt₃(110) on Fm-3m Co₂FeAl(110)", "family": "joints between two conductors", "design": {"substrate": "Co2FeAl", "film": "ScPt3", "fit": 1}, "method": "One abrupt interface between two stoichiometric slabs in vacuum, at 0 K, with the film strained to the substrate. Indices are on the axes of each space group's standard setting. Each crystal was relaxed beforehand in r²SCAN+rVV10 in VASP. The learned potential PET-MAD ranked its faces and endings, and with D3 chose the arrangement, and but for magnetic metals and some other magnets set the film's thinning and inner displacements and each slab's far face, which DFT holds as they are. r²SCAN+rVV10 in our DFT code (PAW, 480 eV, dipole correction) relaxed up to 6 Å on each side of the interface, and the same atoms of each slab alone, for up to three pairs of endings. The values are those of the pair with the highest work of separation less the cost of its two cuts, which is the potential's less what the bare slabs gain in DFT.", "check_against_measurements": {"summary": "The works were compared with published values for 30 pairs. The 6 pairs of solid elements, whose values rest on estimated surface energies, were 0.27 J/m² off (root mean square), but the 24 of a metal on a carbide, nitride or boride, mostly measured as liquid drops and then raised by 28% (the median by which the solid metals' calculated surface energies exceed their liquids' measured surface tensions), were 1.3 J/m² too high on average, and their differences hardly beat predicting none (1.15 against 1.26 J/m²). The work functions of 41 faces, nearly all of elements, were 0.31 eV off, and 0.11 eV too low on average. Works between other compounds, and the distance, are unchecked. About a fifth of the library was added after this comparison: most of its magnets, ordered alloys and semimetals, every crystal of over 24 atoms, and those with Pr, Nd or a noble gas.", "properties": {"work of separation": {"bar": "missed, with an error in a change of 1.18 J/m², against a bar of 0.45 and 1.44 for predicting no change", "least_change_taken_as_resolved": "1.45 J/m²"}, "contact potential": {"bar": "missed, with an error in a change of 0.41 eV, against a bar of 0.30 and 0.82 for predicting no change", "least_change_taken_as_resolved": "0.45 eV"}}}, "warnings": ["Nothing tests how far the two crystals would react in time, or whether this interface could be grown. Other faces, endings or oxygen contents can give very different values."], "substrate": {"formula": "Co2FeAl", "space_group": "Fm-3m", "lattice_lengths_A": [5.644, 5.644, 5.644], "face": "(110)", "cells_in_the_ending": 1, "outer_planes_before_relaxing": "Co₂FeAl, Co₂FeAl at 2.0 Å", "on_the_relaxed_bare_face": "each element's outermost atom lies at a depth of 0.0 Å for Al, 0.1 Å for Co and 0.1 Å for Fe", "bare_work_function_eV": 4.85}, "film": {"formula": "ScPt3", "space_group": "Pm-3m", "lattice_lengths_A": [3.973, 3.973, 3.973], "face": "(110)", "cells_in_the_ending": 1, "outer_planes_before_relaxing": "Pt₂, ScPt at 1.4 Å, Pt₂ at 2.8 Å", "on_the_relaxed_bare_face": "each element's outermost atom lies at a depth of 0.0 Å for Pt and 1.2 Å for Sc", "note": "The lattice lengths are the unstrained crystal's, and the bare levels the strained film's.", "bare_work_function_eV": 4.82}, "fit": "1 cell of ScPt₃(110) on 1 of Co₂FeAl(110), with [001] along [1-10], in 22.5 Å² and 44 atoms; the film is strained by +0.4% and +0.4% in the plane and −0.1% along its normal", "values": {"work_of_separation_J_per_m2": 4.66, "shortest_distance_across_A": 2.48, "contact_potential_eV": -0.03}, "standard_errors": {}, "definitions": {"work_of_separation_J_per_m2": "The energy to part the interface into two relaxed slabs, with the film still strained.", "shortest_distance_across_A": "The shortest distance between an atom of the substrate and one of the film.", "contact_potential_eV": "The film's work function less the substrate's, on the bare faces that join."}, "search": ["the learned potential PET-MAD, with D3's dispersion, relaxed 32 placings of 2 pairs of endings, and has a work of separation of 4.78 J/m² for this one", "Co₂FeAl ends, before relaxing and in one cell of its face, in Co₂FeAl, Co₂FeAl at 2.0 Å", "ScPt₃ ends, before relaxing and in one cell of its face, in Pt₂, ScPt at 1.4 Å, Pt₂ at 2.8 Å", "the potential has no spin, and was given Ni in place of Co and Cr in place of Fe", "in the search, ferromagnetic Co₂FeAl kept its bulk's structure throughout"], "other_endings": ["in the same DFT with ScPt₃ ending in ScPt, Pt₂ at 1.4 Å, ScPt at 2.8 Å, which ranks 1.44 J/m² behind: contact potential −1.16 eV and work of separation 3.22 J/m², with a bare work function of 3.69 eV for ScPt₃ and Pt–Co nearest across (its joined cell's furthest atom, of Sc, moved 0.17 Å)"], "bonding": "shortest distance across 2.48 Å (Pt–Al, the film's atom first); contacts within 1.17 times their covalent radii and 0.7 Å of both atoms' shortest: Pt–Al 8.9 per nm² at 2.48 Å, Pt–Fe 8.9 per nm² at 2.53 Å, Pt–Co 17.8 per nm² at 2.72 Å, Sc–Co 8.9 per nm² at 3.38 Å", "structure": {"cell_A": [[3.991, 0.0, 0.0], [0.0, 5.644, 0.0], [0.0, 0.0, 38.4]], "symbols": "Co Co Fe Al Co Co Fe Al Co Co Fe Al Co Co Fe Al Co Co Fe Al Co Co Fe Al Sc Pt Pt Pt Sc Pt Pt Pt Sc Pt Pt Pt Sc Pt Pt Pt Sc Pt Pt Pt", "substrate_atoms": 24, "positions_from_the_learned_potential_A": [[0.0, 4.23, 7.01], [0.0, 1.41, 7.01], [2.0, 2.82, 7.01], [2.0, 0.0, 7.01], [2.0, 1.41, 9.0], [2.0, 4.23, 9.0], [0.0, 0.0, 9.0], [0.0, 2.82, 9.0], [0.0, 4.23, 11.0], [0.0, 1.41, 11.0], [2.0, 2.82, 11.0], [2.0, 0.0, 11.0], [2.0, 1.41, 12.99], [2.0, 4.23, 12.99], [0.0, 0.0, 12.99], [0.0, 2.82, 12.99], [0.0, 4.23, 14.99], [0.0, 1.41, 14.99], [2.0, 2.82, 14.99], [2.0, 0.0, 14.99], [2.0, 1.41, 16.98], [2.0, 4.23, 16.98], [0.0, 0.0, 16.98], [0.0, 2.82, 16.98], [1.99, 5.64, 31.39], [1.99, 2.82, 31.29], [3.99, 4.25, 30.19], [3.99, 1.39, 30.19], [1.99, 2.82, 28.66], [1.99, 0.0, 28.72], [3.99, 1.4, 27.29], [3.99, 4.24, 27.29], [1.99, 5.64, 25.91], [1.99, 2.82, 25.91], [3.99, 4.23, 24.51], [3.99, 1.41, 24.51], [1.99, 2.82, 23.1], [1.99, 0.0, 23.11], [3.99, 1.4, 21.74], [3.99, 4.24, 21.74], [2.0, 0.0, 20.27], [1.99, 2.82, 20.34], [3.99, 4.2, 18.99], [3.99, 1.44, 18.99]], "relaxed_positions_A": [[0.0, 4.23, 7.01], [0.0, 1.41, 7.01], [2.0, 2.82, 7.01], [2.0, 0.0, 7.01], [2.0, 1.41, 9.0], [2.0, 4.23, 9.0], [0.0, 0.0, 9.0], [0.0, 2.82, 9.0], [0.0, 4.23, 11.0], [0.0, 1.41, 11.0], [2.0, 2.82, 11.0], [2.0, 0.0, 11.0], [2.0, 1.41, 13.01], [2.0, 4.23, 13.01], [-0.0, 0.0, 12.97], [0.0, 2.82, 12.98], [-0.0, 4.23, 14.97], [-0.0, 1.41, 14.97], [2.0, 2.82, 15.04], [2.0, 0.0, 14.99], [2.0, 1.3, 17.12], [2.0, 4.34, 17.12], [-0.0, -0.0, 16.88], [-0.0, 2.82, 16.89], [1.99, 5.65, 31.37], [1.99, 2.82, 31.27], [3.99, 4.26, 30.16], [3.99, 1.39, 30.16], [1.99, 2.82, 28.64], [2.0, 0.0, 28.7], [3.99, 1.41, 27.27], [3.99, 4.24, 27.27], [2.0, 5.64, 25.89], [2.0, 2.82, 25.89], [3.99, 4.23, 24.48], [3.99, 1.41, 24.48], [2.0, 2.82, 23.09], [2.0, 0.0, 23.09], [3.99, 1.4, 21.7], [3.99, 4.24, 21.7], [2.0, -0.0, 20.23], [2.0, 2.82, 20.35], [3.99, 4.2, 18.96], [3.99, 1.45, 18.96]], "largest_force_eV_per_A": 0.065}, "run_times": ["structure search with the learned potential PET-MAD and D3 (44 atoms): 133 s on 16 vCPUs (AMD EPYC).", "r²SCAN+rVV10 relaxation of a slab in our DFT code, 5 runs (20 to 44 atoms): 25 to 723 s each on 16 vCPUs (AMD EPYC, Intel Xeon).", "r²SCAN+rVV10 single point of a slab in our DFT code, 5 runs (20 to 44 atoms): 20 to 203 s each on 16 vCPUs (AMD EPYC)."]}